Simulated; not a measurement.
{"formula": "ZnS", "space_group": "P3m1", "property": "infrared spectrum", "method": {"name": "r²SCAN, from the harmonic vibrations at Γ and the Born charges", "program": "dft", "known_error": "In our tests of r²SCAN on 200 measured infrared and Raman lines of 41 crystals, half of the frequencies were within 1.6% and nine in ten within 7%, soft ones worst, but no intensity was compared with a measurement."}, "notes": ["By symmetry, the optical modes are 31A1 + 31E, seen in both Raman and infrared spectra.", "Only a few kinds of bond are examined in naming a mode's motion, so it may also stretch others.", "The lines are at their harmonic, transverse frequencies. Stability away from Γ wasn't calculated. Intensities are areas, averaged over directions and for a mole of the formula as it's written. A relative one has the largest as 100. Brackets give the direction of the field that is absorbed. Only the main shares of the kinetic energy are given.", "The remaining notes are on the crystal's structure and ground state.", "The gap in r²SCAN is typically 20 to 30% too narrow, by our tests."], "caution": "Some of these results are doubtful; see the notes after them.", "values": {"infrared_active_lines": 62, "strongest_line_cm-1": 273, "its_intensity_km_per_mol": 337, "total_intensity_km_per_mol": 536, "highest_polar_longitudinal_frequency_cm-1": 343, "lines": [{"frequency_cm-1": 18, "symmetry": "E (⊥ c)", "relative_intensity": 0, "raman_active": true, "kinetic_energy": "Zn 68%, S 32%"}, {"frequency_cm-1": 18, "symmetry": "E (⊥ c)", "relative_intensity": 0, "raman_active": true, "kinetic_energy": "Zn 68%, S 32%"}, {"frequency_cm-1": 34, "symmetry": "E (⊥ c)", "relative_intensity": 0, "raman_active": true, "kinetic_energy": "Zn 69%, S 31%"}, {"frequency_cm-1": 34, "symmetry": "E (⊥ c)", "relative_intensity": 0, "raman_active": true, "kinetic_energy": "Zn 69%, S 31%"}, {"frequency_cm-1": 40, "symmetry": "A1 (∥ c)", "relative_intensity": 0, "raman_active": true, "kinetic_energy": "Zn 68%, S 32%"}, {"frequency_cm-1": 40, "symmetry": "A1 (∥ c)", "relative_intensity": 0, "raman_active": true, "kinetic_energy": "Zn 68%, S 32%"}, {"frequency_cm-1": 47, "symmetry": "E (⊥ c)", "relative_intensity": 0, "raman_active": true, "kinetic_energy": "Zn 71%, S 29%"}, {"frequency_cm-1": 48, "symmetry": "E (⊥ c)", "relative_intensity": 0, "raman_active": true, "kinetic_energy": "Zn 71%, S 29%"}, {"frequency_cm-1": 57, "symmetry": "E (⊥ c)", "relative_intensity": 0, "raman_active": true, "kinetic_energy": "Zn 72%, S 28%"}, {"frequency_cm-1": 58, "symmetry": "E (⊥ c)", "relative_intensity": 0, "raman_active": true, "kinetic_energy": "Zn 72%, S 28%"}, {"frequency_cm-1": 64, "symmetry": "E (⊥ c)", "relative_intensity": 0, "raman_active": true, "kinetic_energy": "Zn 74%, S 26%"}, {"frequency_cm-1": 65, "symmetry": "E (⊥ c)", "relative_intensity": 0, "raman_active": true, "kinetic_energy": "Zn 74%, S 26%"}, {"frequency_cm-1": 69, "symmetry": "E (⊥ c)", "relative_intensity": 0, "raman_active": true, "kinetic_energy": "Zn 75%, S 25%"}, {"frequency_cm-1": 69, "symmetry": "E (⊥ c)", "relative_intensity": 0, "raman_active": true, "kinetic_energy": "Zn 75%, S 25%"}, {"frequency_cm-1": 71, "symmetry": "E (⊥ c)", "relative_intensity": 0, "raman_active": true, "kinetic_energy": "Zn 75%, S 25%"}, {"frequency_cm-1": 71, "symmetry": "E (⊥ c)", "relative_intensity": 0, "raman_active": true, "kinetic_energy": "Zn 75%, S 25%"}, {"frequency_cm-1": 72, "symmetry": "E (⊥ c)", "relative_intensity": 0, "raman_active": true, "kinetic_energy": "Zn 76%, S 24%"}, {"frequency_cm-1": 77, "symmetry": "A1 (∥ c)", "relative_intensity": 0, "raman_active": true, "kinetic_energy": "Zn 70%, S 30%"}, {"frequency_cm-1": 77, "symmetry": "A1 (∥ c)", "relative_intensity": 0, "raman_active": true, "kinetic_energy": "Zn 70%, S 30%"}, {"frequency_cm-1": 112, "symmetry": "A1 (∥ c)", "relative_intensity": 0, "raman_active": true, "kinetic_energy": "Zn 74%, S 26%"}, {"frequency_cm-1": 112, "symmetry": "A1 (∥ c)", "relative_intensity": 0, "raman_active": true, "kinetic_energy": "Zn 74%, S 26%"}, {"frequency_cm-1": 142, "symmetry": "A1 (∥ c)", "relative_intensity": 0, "raman_active": true, "kinetic_energy": "Zn 79%, S 21%"}, {"frequency_cm-1": 142, "symmetry": "A1 (∥ c)", "relative_intensity": 0, "raman_active": true, "kinetic_energy": "Zn 79%, S 21%"}, {"frequency_cm-1": 165, "symmetry": "A1 (∥ c)", "relative_intensity": 0, "raman_active": true, "kinetic_energy": "Zn 85%"}, {"frequency_cm-1": 166, "symmetry": "A1 (∥ c)", "relative_intensity": 0, "raman_active": true, "kinetic_energy": "Zn 85%"}, {"frequency_cm-1": 183, "symmetry": "A1 (∥ c)", "relative_intensity": 0, "raman_active": true, "kinetic_energy": "Zn 91%"}, {"frequency_cm-1": 183, "symmetry": "A1 (∥ c)", "relative_intensity": 0, "raman_active": true, "kinetic_energy": "Zn 91%"}, {"frequency_cm-1": 193, "symmetry": "A1 (∥ c)", "relative_intensity": 0, "raman_active": true, "kinetic_energy": "Zn 96%"}, {"frequency_cm-1": 193, "symmetry": "A1 (∥ c)", "relative_intensity": 0, "raman_active": true, "kinetic_energy": "Zn 96%"}, {"frequency_cm-1": 196, "symmetry": "A1 (∥ c)", "relative_intensity": 0, "raman_active": true, "kinetic_energy": "Zn 97%"}, {"frequency_cm-1": 273, "symmetry": "A1 (∥ c)", "relative_intensity": 53, "raman_active": true, "kinetic_energy": "S 67%, Zn 33%", "motion": "stretches Zn–S"}, {"frequency_cm-1": 273, "symmetry": "E (⊥ c)", "relative_intensity": 100, "raman_active": true, "kinetic_energy": "S 67%, Zn 33%", "motion": "stretches Zn–S"}, {"frequency_cm-1": 274, "symmetry": "E (⊥ c)", "relative_intensity": 1, "raman_active": true, "kinetic_energy": "S 68%, Zn 32%", "motion": "stretches Zn–S"}, {"frequency_cm-1": 274, "symmetry": "E (⊥ c)", "relative_intensity": 4, "raman_active": true, "kinetic_energy": "S 68%, Zn 32%", "motion": "stretches Zn–S"}, {"frequency_cm-1": 275, "symmetry": "E (⊥ c)", "relative_intensity": 0, "raman_active": true, "kinetic_energy": "S 69%, Zn 31%", "motion": "stretches Zn–S"}, {"frequency_cm-1": 275, "symmetry": "E (⊥ c)", "relative_intensity": 0, "raman_active": true, "kinetic_energy": "S 69%, Zn 31%", "motion": "stretches Zn–S"}, {"frequency_cm-1": 277, "symmetry": "E (⊥ c)", "relative_intensity": 0, "raman_active": true, "kinetic_energy": "S 71%, Zn 29%", "motion": "stretches Zn–S"}, {"frequency_cm-1": 278, "symmetry": "E (⊥ c)", "relative_intensity": 0, "raman_active": true, "kinetic_energy": "S 71%, Zn 29%", "motion": "stretches Zn–S"}, {"frequency_cm-1": 280, "symmetry": "E (⊥ c)", "relative_intensity": 0, "raman_active": true, "kinetic_energy": "S 72%, Zn 28%", "motion": "stretches Zn–S"}, {"frequency_cm-1": 281, "symmetry": "E (⊥ c)", "relative_intensity": 0, "raman_active": true, "kinetic_energy": "S 72%, Zn 28%", "motion": "stretches Zn–S"}, {"frequency_cm-1": 283, "symmetry": "E (⊥ c)", "relative_intensity": 0, "raman_active": true, "kinetic_energy": "S 74%, Zn 26%", "motion": "stretches Zn–S"}, {"frequency_cm-1": 283, "symmetry": "E (⊥ c)", "relative_intensity": 0, "raman_active": true, "kinetic_energy": "S 74%, Zn 26%", "motion": "stretches Zn–S"}, {"frequency_cm-1": 285, "symmetry": "E (⊥ c)", "relative_intensity": 0, "raman_active": true, "kinetic_energy": "S 75%, Zn 25%", "motion": "stretches Zn–S"}, {"frequency_cm-1": 286, "symmetry": "E (⊥ c)", "relative_intensity": 0, "raman_active": true, "kinetic_energy": "S 75%, Zn 25%", "motion": "stretches Zn–S"}, {"frequency_cm-1": 287, "symmetry": "E (⊥ c)", "relative_intensity": 0, "raman_active": true, "kinetic_energy": "S 75%, Zn 25%", "motion": "stretches Zn–S"}, {"frequency_cm-1": 288, "symmetry": "E (⊥ c)", "relative_intensity": 0, "raman_active": true, "kinetic_energy": "S 75%, Zn 25%", "motion": "stretches Zn–S"}, {"frequency_cm-1": 288, "symmetry": "E (⊥ c)", "relative_intensity": 0, "raman_active": true, "kinetic_energy": "S 76%, Zn 24%", "motion": "stretches Zn–S"}, {"frequency_cm-1": 338, "symmetry": "A1 (∥ c)", "relative_intensity": 0, "raman_active": true, "kinetic_energy": "S 96%", "motion": "stretches Zn–S"}, {"frequency_cm-1": 338, "symmetry": "A1 (∥ c)", "relative_intensity": 0, "raman_active": true, "kinetic_energy": "S 95%", "motion": "stretches Zn–S"}, {"frequency_cm-1": 338, "symmetry": "A1 (∥ c)", "relative_intensity": 0, "raman_active": true, "kinetic_energy": "S 93%", "motion": "stretches Zn–S"}, {"frequency_cm-1": 338, "symmetry": "A1 (∥ c)", "relative_intensity": 0, "raman_active": true, "kinetic_energy": "S 91%", "motion": "stretches Zn–S"}, {"frequency_cm-1": 338, "symmetry": "A1 (∥ c)", "relative_intensity": 0, "raman_active": true, "kinetic_energy": "S 90%", "motion": "stretches Zn–S"}, {"frequency_cm-1": 339, "symmetry": "A1 (∥ c)", "relative_intensity": 0, "raman_active": true, "kinetic_energy": "S 88%", "motion": "stretches Zn–S"}, {"frequency_cm-1": 339, "symmetry": "A1 (∥ c)", "relative_intensity": 0, "raman_active": true, "kinetic_energy": "S 85%, Zn 15%", "motion": "stretches Zn–S"}, {"frequency_cm-1": 339, "symmetry": "A1 (∥ c)", "relative_intensity": 0, "raman_active": true, "kinetic_energy": "S 79%, Zn 21%", "motion": "stretches Zn–S"}, {"frequency_cm-1": 340, "symmetry": "A1 (∥ c)", "relative_intensity": 0, "raman_active": true, "kinetic_energy": "S 79%, Zn 21%", "motion": "stretches Zn–S"}, {"frequency_cm-1": 340, "symmetry": "A1 (∥ c)", "relative_intensity": 0, "raman_active": true, "kinetic_energy": "S 74%, Zn 26%", "motion": "stretches Zn–S"}, {"frequency_cm-1": 341, "symmetry": "A1 (∥ c)", "relative_intensity": 0, "raman_active": true, "kinetic_energy": "S 75%, Zn 25%", "motion": "stretches Zn–S"}, {"frequency_cm-1": 342, "symmetry": "A1 (∥ c)", "relative_intensity": 0, "raman_active": true, "kinetic_energy": "S 70%, Zn 30%", "motion": "stretches Zn–S"}, {"frequency_cm-1": 342, "symmetry": "A1 (∥ c)", "relative_intensity": 0, "raman_active": true, "kinetic_energy": "S 71%, Zn 29%", "motion": "stretches Zn–S"}, {"frequency_cm-1": 342, "symmetry": "A1 (∥ c)", "relative_intensity": 0, "raman_active": true, "kinetic_energy": "S 68%, Zn 32%", "motion": "stretches Zn–S"}, {"frequency_cm-1": 342, "symmetry": "A1 (∥ c)", "relative_intensity": 0, "raman_active": true, "kinetic_energy": "S 69%, Zn 31%", "motion": "stretches Zn–S"}]}, "measured": ["Measured on ZnS (zincblende, F-43m): zone-centre LO phonon 43.2 meV (single crystal, 300 K, inelastic neutron scattering).", "Measured on ZnS (phase not stated): zone-centre LO phonon 10.47 THz.", "Measured on ZnS (β, F-43m): zone-centre LO phonon 352 cm⁻¹."], "structure": {"cell": {"a": 3.811, "c": 49.799}, "sites": [["Zn", "1a", 0, 0, 0], ["Zn", "1a", 0, 0, 0.1251], ["Zn", "1a", 0, 0, 0.2503], ["Zn", "1a", 0, 0, 0.4377], ["Zn", "1a", 0, 0, 0.6252], ["Zn", "1a", 0, 0, 0.8126], ["Zn", "1b", "1/3", "2/3", 0.0626], ["Zn", "1b", "1/3", "2/3", 0.3127], ["Zn", "1b", "1/3", "2/3", 0.5002], ["Zn", "1b", "1/3", "2/3", 0.6876], ["Zn", "1b", "1/3", "2/3", 0.8751], ["Zn", "1c", "2/3", "1/3", 0.1877], ["Zn", "1c", "2/3", "1/3", 0.3752], ["Zn", "1c", "2/3", "1/3", 0.5627], ["Zn", "1c", "2/3", "1/3", 0.7501], ["Zn", "1c", "2/3", "1/3", 0.9375], ["S", "1a", 0, 0, 0.0469], ["S", "1a", 0, 0, 0.172], ["S", "1a", 0, 0, 0.2971], ["S", "1a", 0, 0, 0.4846], ["S", "1a", 0, 0, 0.672], ["S", "1a", 0, 0, 0.8594], ["S", "1b", "1/3", "2/3", 0.1095], ["S", "1b", "1/3", "2/3", 0.3596], ["S", "1b", "1/3", "2/3", 0.547], ["S", "1b", "1/3", "2/3", 0.7345], ["S", "1b", "1/3", "2/3", 0.9219], ["S", "1c", "2/3", "1/3", 0.2346], ["S", "1c", "2/3", "1/3", 0.4221], ["S", "1c", "2/3", "1/3", 0.6095], ["S", "1c", "2/3", "1/3", 0.797], ["S", "1c", "2/3", "1/3", 0.9844]], "relaxed_in": "r²SCAN", "starting_structure": "a calculated one from the Materials Project"}, "ground_state": {"method": "r²SCAN", "program": "dft", "energy_above_hull_meV_per_atom": 0, "magnetic_order": "none"}, "notes_on_the_results": {"notes": ["The Born charges, as means over directions and each element's atoms, are 1.99 for Zn and −1.99 for S.", "The lowest vibration at Γ, at 18 cm⁻¹, is too near zero to tell whether the crystal would distort."]}, "run_times": {"this_property": ["r²SCAN DFPT Γ-point phonons, permittivity and Born charges with their ground state (32 atoms, 49 k-points, further k-points of its own for the field's response): 5.5 min on 16 vCPUs (Intel Xeon)."]}}